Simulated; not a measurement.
{"step": "Ni(tmeda)Cl2* + Si(CH3)3* → Ni(tmeda)Cl* + SiCl(CH3)3*", "abbreviations": {"tmeda": "tetramethylethylenediamine, C6H16N2"}, "face": "Ni(111)", "about": "Part of a network of reactions for the thermal atomic layer deposition of Ni on itself. The slab was cut from the crystal at rev-vdW-DF2's lattice (a = 3.497 Å), and is 6.1 Å thick, with its lowest 50% of atoms held. It's a magnet in rev-vdW-DF2, with up to 0.7 μB on an atom, and the learned potentials that proposed its structures take no spin. In rev-vdW-DF2's tests of this slab with Cl, CO and an adatom, a finer k-mesh than the energies' moved an energy of adsorption by up to 0.01 eV (0.8%), a wider cell (where the site was the same) by 0.007 eV (0.4%), and more held layers by 0.01 eV (0.6%), where the percentages are of those energies' mean size. r²SCAN+rVV10 makes the clean slab a stronger magnet than rev-vdW-DF2 does (0.81 μB an atom against 0.65), and can stand apart on it: counted from CH₄ and H₂, it puts a C atom 0.48 eV higher, against at most 0.13 on the pure metals without spin.", "method": "Plane-wave PAW DFT in our DFT code. rev-vdW-DF2 made the structures and vibrations, from starts that learned potentials proposed, and r²SCAN+rVV10, optB88-vdW and RPBE are single points on those structures. optB88-vdW is close kin to rev-vdW-DF2, so their agreement shows little, and RPBE has no dispersion, so it binds large fragments too weakly. A star marks what is adsorbed. Each fragment is alone in its cell on a clean face, where a film that grows is crowded and rough. Energies are electronic, with no zero-point energy unless they say so. The slab is Ni100, with its lowest 50 atoms held, in a cell of 1.32 nm² by 25 Å, with a dipole correction. Its k-mesh is 2×2 shifted for structures and 2×2 shifted for energies, which are extrapolated from a Gaussian smearing of 0.2 eV. Each energy had a search for lower electronic states. rev-vdW-DF2's also tested for a magnet, and the other methods have spin only where it found one. Reactants and products are each at their lowest found, and apart, from runs that aren't among those timed here. For a metal complex that any cycle doses, a whole silane, H2, O2, O3 and N2O, that is only among the forms in which it lands from the gas.", "search": "The learned potential PET-MAD began 36 scans and 80 guesses with the bonds half made, and refined the lowest.", "known_errors": ["Against 9 binding energies of H, O and small molecules on Ru, Rh and Ir, derived from measurements, the mean absolute error was 0.33 eV (29% of the mean size) in rev-vdW-DF2, 0.49 (43%) in r²SCAN+rVV10, 0.33 (29%) in optB88-vdW and 0.29 (25%) in RPBE. In rev-vdW-DF2, all of them were too strong. RPBE's error is mostly that of NH₃ and two alkanes, which it binds too weakly or not at all. In rev-vdW-DF2, 7 differences between them of over 0.2 eV (0.61 on average) were 25% off, and 100% had the right sign. So rev-vdW-DF2 missed our pass mark (0.2 eV and 25%, with differences under 50% off and 85% right in sign). Trends between faces are barely tested. No measured case had a halogen, a precursor or a large ligand, or was on Mo or a compound.", "In all 26 whole reactions that were checked against tabulated enthalpies (of metal halides, carbonyls and RuO₄), all four methods put the way from the gaseous precursor to the film too far uphill, by a mean 1.6 to 1.9 eV a molecule (47% to 57% of the mean size). Their spread doesn't show this error, and how it's shared among the steps is unknown.", "A random 162 steps were searched again on PET-MAD alone, about three times as hard and from another seed. In rev-vdW-DF2 its top was over 0.1 eV lower (about 14% of a typical barrier) in 24, and that much higher in 11. Only 10 of the lower ones were converged saddles that lead to the products, and those were at most 0.5 eV lower.", "As a test of the program alone, VASP made r²SCAN+rVV10 single points on the same structures for 1099 steps of smaller fragments without spin. Its barriers differed from our DFT code's by a mean 0.004 eV (0.6% of their mean size), and by at most 0.03."], "outcome": "Its barrier is unknown, which doesn't show that the step is slow. The search with the potential found no path from these reactants to these products.", "reaction_energy_eV": {"rev-vdW-DF2": -0.38, "r²SCAN+rVV10": -0.17, "optB88-vdW": -0.45, "RPBE": -0.78, "range": "0.61 eV, 137% of their mean size (0.28 eV without RPBE)", "signs": "agree"}, "notes": ["Ni(tmeda)Cl2* is taken as it lands from the gas, with no full bond from its Ni to the slab. A form with one may be much lower, and may be the one in which it lands on another face.", "SiCl(CH3)3* is taken as it lands from the gas, with no full bond from its Si to the slab. A form with one may be much lower, and may be the one in which it lands on another face.", "Whatever has over nine atoms other than H is in a wider cell than the rest. Each energy is taken against its own cell's clean slab."], "run_times": ["a search for a fragment's poses with the learned potential PET-MAD (127 atoms): 1,421 s on 16 vCPUs (Intel Xeon).", "a search for a step's saddles with the learned potential PET-MAD (140 atoms): 3,014 s on 16 vCPUs (AMD EPYC)."]}